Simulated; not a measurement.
{"material": "amorphous Hf₇₇Al₁₂Ti₁₁ oxide", "nominal_atomic_percent": {"Al": 4.08, "Hf": 26.19, "O": 65.99, "Ti": 3.74}, "how_its_cells_were_made": "The learned potential PET-MAD-S 1.6 cooled 6 melts of about 100 atoms (starting temperature 4100 to 4500 K) at 91 to 99 K/ps, with its pressure corrected to DFT's, to 45% of their starting temperature, and then to 300 K in a few ps. VASP, in r²SCAN+rVV10 without spin, then relaxed each glass's atoms and volume at 0 K. Springs kept the hot anions from pairing. So fast a quench leaves more disorder than a real glass has, and the composition may really crystallise or unmix.", "cell": "Number 6 of 6. One cell's values scatter about the glass's.", "atoms_in_the_cell": {"Al": 4, "Hf": 26, "O": 66, "Ti": 4}, "structure": {"method": "A learned potential's quench, last relaxed in r²SCAN+rVV10 by our DFT code.", "cubic_cell_side_angstrom": 10.577, "positions_angstrom": {"Al": [[0.95, 6.55, 7.46], [9.82, 3.17, 10.55], [5.85, 0.89, 1.4], [6.64, 8.55, 8.57]], "Hf": [[1.39, 8.96, 5.42], [5.37, 2.77, 6.84], [8.31, 4.45, 2.52], [8.97, 7.0, 0.09], [1.26, 5.61, 10.42], [8.09, 1.47, 7.86], [4.27, 5.64, 8.71], [4.02, 9.92, 3.12], [9.41, 9.27, 7.83], [6.38, 9.67, 5.31], [1.34, 7.96, 2.33], [0.84, 0.92, 2.83], [6.81, 3.74, 9.92], [4.32, 5.6, 1.54], [8.76, 1.8, 4.98], [4.49, 8.43, 0.05], [5.5, 3.13, 3.66], [2.07, 3.26, 8.36], [3.06, 2.57, 1.11], [6.58, 7.12, 3.17], [9.54, 6.36, 5.03], [4.51, 0.75, 9.27], [9.2, 4.71, 7.93], [1.44, 10.52, 10.26], [6.5, 5.79, 6.15], [3.32, 6.42, 5.04]], "O": [[0.3, 7.21, 0.78], [8.79, 3.1, 6.61], [6.81, 1.34, 6.2], [0.63, 6.9, 3.96], [5.99, 4.03, 5.38], [8.32, 6.22, 6.84], [6.25, 2.02, 8.73], [4.96, 2.04, 0.34], [8.63, 8.99, 1.31], [3.33, 6.64, 10.37], [8.22, 8.14, 9.21], [2.33, 0.28, 4.14], [5.95, 9.05, 3.34], [8.5, 7.96, 4.02], [8.19, 5.36, 9.7], [1.89, 2.33, 6.69], [4.68, 6.23, 3.55], [1.44, 2.92, 2.43], [9.42, 0.65, 2.35], [2.55, 1.67, 9.63], [3.97, 3.74, 2.41], [8.66, 2.95, 9.1], [6.25, 4.66, 2.35], [0.36, 9.44, 9.06], [3.2, 9.73, 9.66], [2.19, 5.49, 8.35], [2.85, 8.28, 4.13], [5.77, 9.78, 9.44], [5.25, 1.24, 2.99], [5.23, 4.85, 10.38], [0.01, 1.77, 4.41], [7.62, 2.82, 3.64], [4.23, 1.05, 7.37], [2.61, 0.7, 1.6], [0.29, 3.91, 9.17], [0.71, 9.72, 1.35], [9.37, 0.38, 6.69], [2.15, 5.86, 1.98], [5.41, 7.34, 8.85], [0.07, 5.32, 6.54], [9.97, 4.67, 3.78], [8.18, 3.35, 0.86], [2.17, 7.36, 6.47], [4.97, 10.02, 1.21], [4.45, 5.91, 6.63], [10.41, 4.58, 1.0], [3.16, 8.49, 1.72], [7.29, 9.27, 7.13], [8.16, 6.38, 1.82], [0.19, 9.44, 3.74], [7.67, 5.65, 4.36], [7.41, 0.9, 0.77], [4.02, 3.63, 8.15], [6.44, 4.51, 7.91], [7.98, 10.54, 4.34], [2.29, 4.81, 4.54], [1.98, 10.24, 6.69], [4.19, 2.41, 5.17], [8.65, 0.13, 9.22], [5.59, 7.2, 1.3], [10.46, 6.47, 8.96], [2.61, 4.1, 10.52], [6.11, 7.6, 5.36], [10.51, 1.48, 0.17], [10.33, 8.03, 6.43], [4.52, 10.23, 5.17]], "Ti": [[1.17, 4.65, 3.16], [8.98, 9.51, 3.15], [2.96, 1.03, 5.89], [8.95, 0.14, 0.55]]}}, "density": {"method": "The volume that VASP's r²SCAN+rVV10 gave after the learned potential's quench.", "known_error": "It was 4% from the measured density (root mean square) in 45 oxide glasses and dense films.", "g_per_cm3": 8.42}, "thermal_conductivity": {"method": "Calculated by the harmonic theory of Allen and Feldman, in r²SCAN+rVV10 without spin, by our plane-wave PAW DFT code. That relaxed the cell's atoms again at its volume, to 0.003 eV/Å, and found its force constants by perturbation theory, at 500 eV and Γ. They were interpolated to 4×4×4 wavevectors, with the long-ranged forces of the Born charges. A mode's diffusivity sums its couplings to the others by the heat flux, and we gave that sum's delta function a Gaussian's standard deviation of 1.2 meV, which is four spacings of the lower half of the modes. The modes have Bose–Einstein statistics, and the structure is frozen at every temperature. Anharmonicity, the long free paths of sound waves, any electrons' heat and a film's interfaces are left out.", "known_error": "It usually reads low, and it failed its check on films. For about 55 bulk oxide glasses at room temperature, it gave a median 0.8 of the measured value, and 0.65 to 1.1 for eight in ten. About a quarter of those were measured as diffusivities, which we multiplied by our own heat capacities. For 19 oxide and nitride films the median was 0.8 too, but that range was 0.5 to 1.6, and it predicted the changes between one laboratory's films no better than assuming none. In–Zn and In–Ga–Zn oxides read 0.45 to 0.75, and no oxide of Hf or Zr could be checked. Other temperatures are nearly unchecked, and the cold values can be much lower still, as Si₃N₄'s was at 100 K.", "at_300_k_w_per_m_k": 0.849, "along_x_y_and_z_at_300_k_w_per_m_k": [0.834, 0.845, 0.868], "by_temperature_w_per_m_k": {"100 K": 0.396, "150 K": 0.557, "200 K": 0.684, "250 K": 0.779, "300 K": 0.849, "400 K": 0.938, "500 K": 0.988, "600 K": 1.02}}, "dielectric_response": {"method": "Perturbation theory in r²SCAN+rVV10 by our DFT code, on a shifted 2×2×2 mesh, with the ions' part from the harmonic modes at Γ. One soft mode can dominate that part in a cell.", "known_error": "These weren't themselves checked against measurements. In 356 oxide cells both constants were a median 2% above those of a method in VASP, whose static constant erred by about 25% against measured oxides. That one was 1.6 to 1.8 times too high for five of nine films with much La or Zr, and only 0.4 to 0.6 of the four highest measured constants, those of Nb₂O₅, SrTa₂O₆, LaLuO₃ and a bismuth borate.", "electronic_dielectric_constant": 4.4, "static_dielectric_constant": 21.8, "mean_born_charges_e": {"Al": 3.03, "Hf": 5.01, "O": -2.45, "Ti": 4.92}}, "run_times": ["r²SCAN+rVV10 relaxation, perturbation theory with a field and Allen–Feldman sums in our DFT code (100 atoms): 910 s on 16 vCPUs (AMD EPYC)."]}